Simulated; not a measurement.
{"formula": "Cu(BF4)F", "space_group": "C2/c", "property": "electric field gradients and quadrupole couplings", "method": {"name": "r²SCAN+U (U = 3 eV on Cu)", "program": "dft", "known_error": "In our tests on 74 crystals, none a known magnet or with a U, 83 quadrupole couplings lay typically 10% from the measured ones, but small ones can be far off, and in four salts with nearly degenerate d orbitals Fe's Mössbauer splittings were mostly 1.6 to 3 times too large."}, "notes": ["The gradients are for atoms at rest. Vzz is the tensor's principal value of largest size. A coupling is the size of eQVzz/h, for the isotope's tabulated quadrupole moment Q (Stone, IAEA, INDC(NDS)-0833, 2021). A site's number counts its element's sites in the structure's order.", "The gradients are those of the magnetic state, whose order, uneven filling of the orbitals or slight distortion can give a site a gradient or an asymmetry that the structure's symmetry forbids. Where it makes a site's atoms differ, the largest is given. An NQR line leaves out the hyperfine field of that order, which would split it.", "The remaining notes are on the crystal's structure and ground state.", "In our tests on five chlorides and bromides, the gap in r²SCAN with a U was up to 1.5 eV too narrow. We have tested no fluoride, whose gap may be several eV too narrow.", "r²SCAN+U can choose the wrong magnetic order, or give one to a crystal that really has none."], "caution": "The crystal's structure or ground state is in some doubt; see the notes after the results.", "structure": {"cell": {"a": 6.851, "b": 8.025, "c": 6.832, "beta": 115.12}, "sites": [["Cu", "4a", 0, 0, 0], ["B", "4e", 0, 0.3356, 0.25], ["F", "4e", 0, 0.9122, 0.25], ["F", "8f", 0.0909, 0.2331, 0.1426], ["F", "8f", 0.1609, 0.4345, 0.4006]], "relaxed_in": "r²SCAN+U (U = 3 eV on Cu)", "starting_structure": "a calculated one from the Alexandria database"}, "values": {"sites": {"Cu": {"Vzz_1e21_V_per_m2": 23.2, "asymmetry": 0.38, "Vzz_axis": "towards a neighbouring F", "isotope": "63Cu", "quadrupole_coupling_size_MHz": 123, "highest_NQR_line_MHz": 63.1}, "B": {"Vzz_1e21_V_per_m2": 0.195, "asymmetry": 0.75, "isotope": "11B", "quadrupole_coupling_size_MHz": 0.192, "highest_NQR_line_MHz": 0.105}, "F1": {"Vzz_1e21_V_per_m2": 14.4, "asymmetry": 0.38}, "F2": {"Vzz_1e21_V_per_m2": 15.5, "asymmetry": 0.26}, "F3": {"Vzz_1e21_V_per_m2": 15.9, "asymmetry": 0.13}}}, "ground_state": {"method": "r²SCAN+U", "program": "dft", "energy_above_hull_meV_per_atom": 0, "magnetic_order": "antiferromagnetic"}, "notes_on_the_results": {"notes": ["By Löwdin's projections, Cu's d orbitals hold 9.13 electrons, and dxy + dx²−y² − (dxz + dyz)/2 − dz² is +0.80, with z along the axis of Vzz. These counts move charge from anions to cations, so they compare only between sites with like neighbours, and to about 0.03 electron. A positive imbalance makes Vzz more positive, but uneven p orbitals, which aren't counted, often outweigh it.", "The remaining notes are on the crystal's structure and ground state.", "Learned potentials relaxed some other structures of this formula and put them higher, and DFT didn't calculate them, so one may still be lower.", "The electrons with a U may settle in several states, and this is the lowest that a search found in this cell."]}, "run_times": {"this_property": ["r²SCAN+U single point with electric field gradients (14 atoms, 245 k-points, spin-polarised): 28 s on 16 vCPUs (AMD EPYC).", "r²SCAN+U single point (14 atoms, 245 k-points, spin-polarised): 32 s on 16 vCPUs (AMD EPYC).", "Together these used 16 vCPU-minutes."]}}